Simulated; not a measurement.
{"formula": "Nb3Mo3SnSi", "space_group": "R3", "property": "orbital make-up of the electronic states", "method": {"name": "r²SCAN, with Löwdin's projections of the states", "program": "our DFT code", "known_error": "In our tests on 61 crystals, our DFT code and VASP agreed within 0.05 eV on a centre and 1 point on a share nine times in ten, but another choice of orbitals often changes a share by 10 to 60% of itself, and typically moves a centre by 0.1 eV, or by 0.3 for an early metal's d and 0.7 for a metal's p."}, "notes": ["Our DFT code projects the states on free atoms' orbitals, made orthogonal by Löwdin's method, and our own script averages over energy, so counts and shares are approximate.", "A shell's centre is the mean energy of the middle 80% of its filled states, over all its element's atoms, and its marks are the means around their 10% and 90% points. Its count includes its share of the bonds, so a formally empty shell has one too.", "Energies are from the Fermi level, and states are counted down to −17 eV. A shell may have gaps between its marks, so its centre is a mean and needn't be a level. Weight in a distant band can pull a mark far out, and the centre too.", "Densities of states are of both spins, and are converged to about 5%, except beside narrow peaks and in dips. Those at the Fermi level are averaged over about 0.1 eV, so beside a steep edge they take in its tail.", "The rest of the states lies in shells that aren't named, such as most elements' outer s, or in no orbital, as between the atoms. Most metals' empty p shells aren't projected on, so their neighbours' counts and shares take in part of that weight.", "These states are calculated without spin–orbit coupling, which would split Sn 5p.", "The remaining notes are on the crystal's structure and ground state.", "r²SCAN puts grey tin, the reference for Sn, about 0.1 eV per atom too far below white tin, the metal (against the real difference in Mehl et al., arXiv:2010.07168). So a metal's formation energy can be about 0.1 eV too high for each Sn atom, as our fit to measured intermetallics also finds, with a wide scatter. That changes its energy above the hull only where elemental Sn is a competing phase."], "values": {"filled_shells": {"Nb 4d": {"electrons_per_atom": 4.3, "centre_eV": -2.36, "lower_mark_eV": -5.0, "upper_mark_eV": -0.6}, "Mo 4d": {"electrons_per_atom": 5.3, "centre_eV": -2.32, "lower_mark_eV": -4.5, "upper_mark_eV": -0.7}, "Sn 5s": {"electrons_per_atom": 1.1, "centre_eV": -8.9, "lower_mark_eV": -9.5, "upper_mark_eV": -5.8}, "Sn 5p": {"electrons_per_atom": 2.8, "centre_eV": -3.73, "lower_mark_eV": -5.3, "upper_mark_eV": -1.3}, "Si 3p": {"electrons_per_atom": 2.8, "centre_eV": -3.65, "lower_mark_eV": -5.2, "upper_mark_eV": -1.3}}, "states_at_the_fermi_level_per_eV_per_atom": 0.38, "mean_states_per_eV_per_atom_in_ranges_from_the_fermi_level": {"−1.5 to 0 eV": 0.97, "−0.3 to 0 eV": 0.33, "0 to 0.3 eV": 0.42, "0 to 1.5 eV": 0.49}, "shares_at_the_fermi_level_percent": {"Mo 4d": 52, "Nb 4d": 38, "Si 3p": 3, "Sn 5p": 2, "the rest": 5}, "states_at_the_fermi_level_per_eV_per_atom_of_its_element": {"Nb 4d": 0.38, "Mo 4d": 0.53, "Sn 5s": 0.011, "Sn 5p": 0.064, "Si 3p": 0.085}}, "structure": {"cell": {"a": 7.198, "c": 8.831}, "sites": [["Nb", "9b", 0.0047, 0.7513, 0], ["Mo", "9b", 0.0855, 0.4159, 0.1629], ["Sn", "3a", 0, 0, 0.7469], ["Si", "3a", 0, 0, 0.248]], "relaxed_in": "r²SCAN", "starting_structure": "a calculated one from the Materials Project"}, "ground_state": {"method": "r²SCAN", "program": "our DFT code", "energy_above_hull_meV_per_atom": 41, "magnetic_order": "none"}, "notes_on_the_results": {"notes": ["Within 1.5 eV of the Fermi level the density of states, per eV and atom and averaged over about 0.1 eV, is highest (1.46) at −0.80 eV. It stays above half of that from −1.48 to −0.48 eV. Within 1.5 eV of the Fermi level it is lowest (0.30) at −0.25 eV."]}, "run_times": {"this_property": ["Our DFT code, r²SCAN single point with density of states (8 atoms, 7×7×7 k-mesh, 13×13×13 k-mesh for the density of states): 35 s on 16 vCPUs (AMD EPYC)."]}}